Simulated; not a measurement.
{"material": "amorphous SiO₂/largely crystalline HfO₂ with an oxide layer of 50% Mg and 50% Ti", "family": "dipole layers between amorphous silica and largely crystalline hafnia", "design": {"dopant": "Mg", "codopant": "Ti", "share": 50}, "added_cations_1e14_per_cm2": {"Mg": 3.63, "Ti": 3.63}, "method": "Learned potentials made this structure. NEP89 quenched the two films, and PET-MAD relaxed them, and then, with every mass set to 25 u, melted the middle of the stack at 5000 K, held it at 3200 K for 4.5 ps, cooled it to 1400 K in 9 ps and then to 100 K, and relaxed it. r²SCAN at 500 eV (PAW, Γ point, dipole correction) then relaxed it for up to 12 steps, towards 0.12 eV/Å. Atoms tagged 0 stayed where the potentials put them, and those tagged 2 moved as one body. The undoped stacks' and crystalline oxides' values were calculated beforehand in the DFT code, with the same PAW files. A threshold shift is the vacuum step of a blank, which is the same stack with a layer of HfO₂, less this stack's.", "check_against_measurements": "This method missed its check: for six elements, differences between mean shifts were 0.32 V off, where 0.25 was allowed and predicting no change gives 0.44. That supports a large change's direction, and not its size. The other quantities are unchecked. Measured with Ti alone, in other stacks: about +0.25 V for 1 nm of its oxide (Maeng et al., Applied Physics Letters 96, 082905, 2010).", "limits": "There is no silicon channel, gate metal or fixed charge, and the layer was put at the interface by hand. The potentials have no explicit long-range electrostatics. PET-MAD's energies favour large dipoles more than r²SCAN's do, so it probably exaggerates differences between layers. The slab's free faces can set its gap. The melt's height is fixed by an assumed volume for each oxide, which the added thickness mostly repeats.", "note": "This is one small glass. Its step scatters from glass to glass by 0.6 to 1.2 V, depending on the layer, so only the mean of many is a prediction. A state's shares are as the DFT code divides it among the atoms, and another division would give other shares.", "zero_of_the_shifts": "The blank only adds HfO₂ to HfO₂, which should shift nothing, yet its vacuum step lies 0.26 ± 0.05 V from that of the stack with no layer, for an unknown cause. So the zero of these shifts is unsure by about that much, and those from the blank were mostly more negative than the measured ones. This layer's mean shift is negative from the blank and positive from the stack with no layer, so the calculation doesn't show which way it moves a threshold.", "threshold_shift_of_all_cells_V": {"mean": -0.203, "standard_error": 0.084, "cells": 128, "mean_from_the_stack_with_no_layer": 0.062}, "r2SCAN": {"vacuum_step_hafnia_less_silica_eV": -1.028, "slab_gap_eV": 2.851, "highest_filled_state_shares": {"O": 0.95, "Si": 0.03, "Hf": 0.01, "Ti": 0.0, "Mg": 0.01}, "lowest_empty_state_shares": {"O": 0.19, "Si": 0.02, "Hf": 0.0, "Ti": 0.79, "Mg": 0.01}, "threshold_shift_V": -0.662, "largest_force_left_eV_per_angstrom": 0.1, "dopants": {"Mg": {"effective_coordination_number": 4.3, "oxygen_bond_angstrom": 2.042, "share_of_its_oxygens_on_Si": 0.35, "share_of_its_oxygens_on_Hf": 0.53}, "Ti": {"effective_coordination_number": 4.39, "oxygen_bond_angstrom": 1.892, "share_of_its_oxygens_on_Si": 0.47, "share_of_its_oxygens_on_Hf": 0.35}}, "Si_O_Si_bridges": 42, "oxygens_on_one_Si": 12, "O_O_bonds": 0}, "structure_from_the_learned_potentials": {"cell_angstrom": [10.5, 10.5, 28.0], "elements": "O O O O O O O O O Si O O Si Si O Si Si Si O O O O O O O Si O O O O O Si O O O O O O O O O O Si Si Si O Si O O O Si O O O Si Si O O Si Si Si O Si O Si Si O O Si O Si Si O Hf O O O O O O O Hf Hf O O O Hf Hf O Hf O O O Hf Hf O Hf O O O Hf O O O O O O Hf O O O O Hf O O Hf O Hf Hf O O O O Hf O Hf O O O O O Hf O Hf Hf O Hf Hf O Hf O Hf O O O O O Ti O Ti Ti O O O Mg O Ti Mg O Mg Mg O O O", "tags": "10010001001010111010110111011000110111100011001000000010111011111011000022212112122111212112221111111212121121222111112212211211122222122122212211111111111111111111", "positions_angstrom": [[1.869, 2.843, 9.971], [7.977, 2.748, 6.648], [0.426, 9.484, 7.23], [4.114, 10.1, 12.027], [2.584, 2.646, 5.52], [4.185, 0.449, 5.981], [9.515, 9.741, 5.043], [1.764, 5.888, 9.704], [2.039, 4.202, 7.546], [7.746, 1.691, 7.843], [1.7, 9.649, 11.251], [6.371, 1.012, 7.386], [2.91, 2.045, 8.97], [0.568, 9.525, 5.604], [5.585, 3.884, 13.32], [5.066, 4.357, 9.062], [1.686, 6.256, 11.287], [9.56, 9.828, 8.018], [3.735, 8.676, 9.839], [1.297, 8.131, 5.106], [8.391, 6.091, 9.968], [4.244, 2.962, 8.603], [8.597, 4.931, 5.406], [7.864, 8.089, 11.551], [7.641, 2.282, 9.339], [0.865, 3.318, 11.181], [0.085, 3.268, 6.018], [6.573, 5.907, 11.924], [6.056, 9.633, 10.471], [8.351, 9.051, 7.262], [9.152, 0.88, 7.848], [5.559, 10.349, 6.639], [0.823, 2.423, 12.546], [0.389, 7.272, 11.422], [2.138, 6.81, 7.282], [3.386, 0.806, 9.892], [9.304, 9.535, 9.602], [7.482, 3.481, 11.616], [1.336, 4.753, 11.898], [9.245, 4.48, 7.99], [2.243, 1.184, 7.672], [7.773, 6.522, 7.357], [7.214, 6.856, 10.793], [5.692, 9.574, 12.159], [9.147, 3.828, 6.482], [1.614, 5.299, 5.223], [4.762, 4.077, 14.727], [8.038, 7.598, 5.021], [1.598, 0.23, 5.27], [6.657, 4.666, 8.617], [1.607, 3.85, 6.028], [4.051, 5.562, 8.54], [10.165, 6.702, 6.386], [6.602, 9.758, 5.5], [8.471, 2.623, 10.693], [1.216, 6.734, 5.947], [4.686, 0.426, 17.111], [6.997, 10.374, 12.563], [5.295, 8.682, 9.352], [2.69, 1.112, 6.103], [6.145, 4.339, 11.91], [2.867, 7.052, 12.046], [0.65, 8.71, 12.097], [6.082, 7.289, 9.654], [3.181, 9.948, 10.686], [8.066, 5.465, 8.538], [5.079, 4.2, 10.684], [8.869, 1.239, 11.397], [8.619, 6.443, 5.984], [5.19, 9.317, 7.871], [2.451, 5.576, 8.294], [8.099, 9.102, 5.65], [5.644, 3.916, 21.162], [4.174, 7.417, 22.549], [2.879, 2.17, 22.924], [4.31, 5.828, 19.03], [5.321, 9.166, 22.975], [7.074, 5.584, 19.338], [3.228, 7.494, 14.867], [8.174, 3.918, 20.972], [7.198, 7.298, 17.414], [6.761, 5.666, 21.453], [1.51, 2.169, 21.45], [1.804, 2.129, 19.255], [4.729, 7.52, 17.106], [10.225, 8.7, 15.887], [1.511, 9.168, 21.447], [0.713, 5.443, 17.47], [0.072, 2.166, 22.976], [3.269, 0.366, 18.904], [7.072, 2.146, 19.272], [2.88, 9.171, 22.922], [2.878, 5.672, 22.923], [4.174, 0.416, 22.552], [8.494, 3.902, 18.769], [4.371, 2.09, 19.061], [3.26, 3.939, 18.921], [4.716, 3.943, 17.559], [9.972, 3.814, 17.209], [3.238, 4.306, 14.405], [5.97, 9.165, 17.509], [2.924, 7.418, 20.965], [1.85, 9.201, 19.322], [5.319, 5.666, 22.975], [9.866, 9.643, 12.35], [8.129, 5.669, 22.929], [7.162, 3.878, 17.307], [5.827, 2.246, 17.578], [0.394, 3.919, 21.163], [7.03, 9.209, 19.284], [0.395, 7.419, 21.162], [0.072, 9.168, 22.975], [9.425, 7.418, 22.555], [5.495, 5.395, 15.471], [9.629, 2.179, 19.065], [5.814, 5.67, 17.602], [9.599, 5.825, 18.658], [3.252, 1.106, 15.624], [4.173, 3.916, 22.553], [8.174, 0.418, 20.97], [9.524, 9.059, 18.813], [8.13, 2.17, 22.93], [8.176, 7.417, 20.971], [0.645, 2.148, 17.485], [1.795, 5.679, 19.261], [6.762, 2.168, 21.455], [4.379, 9.167, 18.99], [9.898, 0.494, 17.204], [3.243, 10.131, 14.434], [2.924, 0.418, 20.966], [5.646, 0.418, 21.163], [9.427, 0.416, 22.554], [0.395, 0.418, 21.159], [1.509, 5.67, 21.449], [3.179, 7.518, 18.775], [5.321, 2.167, 22.979], [6.762, 9.168, 21.452], [8.563, 0.455, 18.879], [5.648, 7.417, 21.162], [9.424, 3.917, 22.556], [8.13, 9.17, 22.928], [8.405, 7.422, 18.947], [2.922, 3.918, 20.968], [0.071, 5.668, 22.977], [1.69, 7.481, 17.254], [5.278, 8.32, 13.161], [2.094, 0.412, 17.239], [1.165, 7.631, 15.375], [0.616, 5.955, 15.428], [8.353, 9.831, 11.232], [3.288, 8.451, 13.431], [8.958, 0.581, 14.598], [7.33, 0.465, 17.258], [4.87, 2.54, 15.485], [5.473, 7.407, 15.026], [6.907, 9.067, 15.635], [8.617, 10.015, 15.844], [1.56, 3.605, 14.052], [1.507, 2.13, 15.44], [0.624, 9.37, 17.705], [9.982, 1.058, 13.03], [1.272, 8.49, 13.589], [9.878, 3.432, 10.528], [1.994, 3.902, 17.376]]}, "structure_after_r2SCAN": {"cell_angstrom": [10.5, 10.5, 28.0], "elements": "O O O O O O O O O Si O O Si Si O Si Si Si O O O O O O O Si O O O O O Si O O O O O O O O O O Si Si Si O Si O O O Si O O O Si Si O O Si Si Si O Si O Si Si O O Si O Si Si O Hf O O O O O O O Hf Hf O O O Hf Hf O Hf O O O Hf Hf O Hf O O O Hf O O O O O O Hf O O O O Hf O O Hf O Hf Hf O O O O Hf O Hf O O O O O Hf O Hf Hf O Hf Hf O Hf O Hf O O O O O Ti O Ti Ti O O O Mg O Ti Mg O Mg Mg O O O", "tags": "10010001001010111010110111011000110111100011001000000010111011111011000022212112122111212112221111111212121121222111112212211211122222122122212211111111111111111111", "positions_angstrom": [[1.972, 2.831, 9.959], [7.977, 2.748, 6.648], [0.426, 9.484, 7.23], [4.152, 10.041, 11.971], [2.584, 2.646, 5.52], [4.185, 0.449, 5.981], [9.515, 9.741, 5.043], [1.743, 5.867, 9.69], [2.039, 4.202, 7.546], [7.746, 1.691, 7.843], [1.717, 9.634, 11.143], [6.371, 1.012, 7.386], [2.971, 2.022, 8.949], [0.568, 9.525, 5.604], [5.729, 3.751, 13.23], [5.074, 4.352, 9.044], [1.752, 6.217, 11.273], [9.56, 9.828, 8.018], [3.752, 8.626, 9.799], [1.297, 8.131, 5.106], [8.417, 6.097, 9.958], [4.281, 2.954, 8.556], [8.597, 4.931, 5.406], [7.883, 8.102, 11.536], [7.685, 2.272, 9.342], [0.97, 3.292, 11.163], [0.085, 3.268, 6.018], [6.606, 5.885, 11.902], [6.072, 9.629, 10.405], [8.351, 9.051, 7.262], [9.152, 0.88, 7.848], [5.559, 10.349, 6.639], [0.969, 2.376, 12.509], [0.464, 7.225, 11.474], [2.138, 6.81, 7.282], [3.468, 0.771, 9.841], [9.35, 9.524, 9.603], [7.614, 3.522, 11.545], [1.447, 4.714, 11.891], [9.245, 4.48, 7.99], [2.243, 1.184, 7.672], [7.773, 6.522, 7.357], [7.24, 6.857, 10.787], [5.757, 9.579, 12.075], [9.147, 3.828, 6.482], [1.614, 5.299, 5.223], [4.994, 3.976, 14.672], [8.038, 7.598, 5.021], [1.598, 0.23, 5.27], [6.657, 4.666, 8.617], [1.607, 3.85, 6.028], [4.051, 5.562, 8.54], [10.165, 6.702, 6.386], [6.602, 9.758, 5.5], [8.576, 2.604, 10.663], [1.216, 6.734, 5.947], [5.054, 0.312, 17.0], [7.04, 10.429, 12.472], [5.31, 8.648, 9.327], [2.69, 1.112, 6.103], [6.238, 4.304, 11.842], [2.982, 6.994, 11.962], [0.759, 8.688, 12.08], [6.106, 7.268, 9.645], [3.217, 9.914, 10.627], [8.066, 5.465, 8.538], [5.128, 4.157, 10.658], [8.984, 1.227, 11.384], [8.619, 6.443, 5.984], [5.19, 9.317, 7.871], [2.451, 5.576, 8.294], [8.099, 9.102, 5.65], [6.07, 3.797, 21.035], [4.6, 7.298, 22.422], [3.304, 2.051, 22.797], [4.706, 5.736, 18.895], [5.746, 9.047, 22.848], [7.475, 5.463, 19.203], [3.423, 7.333, 14.752], [8.599, 3.799, 20.845], [7.552, 7.198, 17.3], [7.186, 5.547, 21.325], [1.936, 2.05, 21.322], [2.206, 2.01, 19.142], [5.067, 7.418, 16.942], [10.491, 8.586, 15.795], [1.937, 9.049, 21.32], [1.087, 5.313, 17.343], [0.498, 2.047, 22.849], [3.664, 0.245, 18.786], [7.47, 2.032, 19.134], [3.305, 9.052, 22.794], [3.303, 5.553, 22.796], [4.6, 0.297, 22.425], [8.872, 3.792, 18.631], [4.763, 1.973, 18.937], [3.642, 3.828, 18.795], [5.107, 3.837, 17.462], [10.346, 3.693, 17.091], [3.46, 4.227, 14.41], [6.33, 9.047, 17.4], [3.35, 7.299, 20.837], [2.243, 9.08, 19.186], [5.745, 5.547, 22.847], [9.956, 9.593, 12.358], [8.554, 5.55, 22.801], [7.544, 3.759, 17.168], [6.195, 2.126, 17.459], [0.82, 3.8, 21.035], [7.42, 9.09, 19.163], [0.821, 7.3, 21.034], [0.498, 9.049, 22.848], [9.851, 7.299, 22.427], [5.784, 5.285, 15.359], [10.018, 2.066, 18.953], [6.192, 5.563, 17.473], [9.984, 5.721, 18.516], [3.57, 0.988, 15.532], [4.599, 3.796, 22.425], [8.6, 0.299, 20.843], [9.909, 8.939, 18.7], [8.556, 2.051, 22.802], [8.601, 7.298, 20.843], [1.007, 2.022, 17.392], [2.198, 5.572, 19.122], [7.187, 2.049, 21.327], [4.766, 9.034, 18.868], [10.261, 0.374, 17.094], [3.549, 9.966, 14.421], [3.35, 0.299, 20.839], [6.072, 0.299, 21.035], [9.852, 0.298, 22.426], [0.821, 0.299, 21.031], [1.935, 5.55, 21.321], [3.548, 7.399, 18.637], [5.746, 2.048, 22.852], [7.188, 9.048, 21.325], [8.95, 0.338, 18.759], [6.074, 7.298, 21.034], [9.85, 3.798, 22.429], [8.555, 9.051, 22.8], [8.785, 7.31, 18.819], [3.347, 3.799, 20.841], [0.497, 5.549, 22.85], [2.014, 7.367, 17.118], [5.437, 8.284, 13.052], [2.452, 0.305, 17.146], [1.41, 7.51, 15.281], [0.87, 5.834, 15.324], [8.452, 9.829, 11.25], [3.474, 8.329, 13.345], [9.153, 0.556, 14.553], [7.69, 0.313, 17.151], [5.161, 2.443, 15.403], [5.7, 7.309, 14.911], [7.226, 8.948, 15.503], [8.904, 9.896, 15.743], [1.796, 3.503, 14.019], [1.814, 1.981, 15.331], [0.989, 9.261, 17.582], [10.144, 1.029, 12.991], [1.48, 8.506, 13.53], [9.992, 3.396, 10.495], [2.372, 3.772, 17.253]]}, "run_times": ["melt and quench of 2 cells with the learned potential PET-MAD, 64 runs (164 atoms): 3,174 to 5,339 s each on 4 vCPUs (AMD EPYC, Intel Xeon).", "r²SCAN relaxation, 128 runs (164 atoms): 105 to 850 s each on 16 vCPUs (AMD EPYC, Intel Xeon).", "HSE06 single point, 4 runs (164 atoms): 424 to 1,184 s each on 16 vCPUs (AMD EPYC, Intel Xeon)."]}